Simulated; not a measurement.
{"formula": "Ca3BiAs", "space_group": "Pmmn", "property": "shifts of the vibrations at Γ with pressure", "method": {"name": "harmonic modes at Γ, from force constants by displacements in r²SCAN+rVV10, in cells with 2% less and more volume, with the shape and atoms relaxed", "program": "The DFT code, with our own scripts for the modes and their slopes", "known_error": "In our tests on 14 insulators without moments, half of 62 measured slopes, all under 10 cm⁻¹ per GPa, were met within 0.4, and nine in ten within 1.1."}, "notes": ["A Grüneisen parameter is −d ln ν/d ln V, and a slope is that times the frequency over the bulk modulus, both at zero pressure and 0 K.", "Under 50 cm⁻¹ neither a Grüneisen parameter nor a slope counts as a value, since a small error in the forces can change them much.", "In our tests, two codes' Grüneisen parameters differed by up to 0.15 for lines above 170 cm⁻¹, and mostly by up to 0.4 for those from 90 to 150, and none under 90 was compared. For a line near 90 cm⁻¹ that pressure softens fast, they were −5.9 and −4.4.", "Polar modes are taken at their transverse frequencies.", "The vibrations are calculated without spin–orbit coupling, which can shift them with such heavy atoms.", "The remaining notes are on the crystal's structure and ground state.", "Without spin–orbit coupling, the gap in r²SCAN+rVV10 of a compound of Pb, Bi or Po can be far wider than the real one, as it is in PbTe and Bi₂Te₃.", "With spin–orbit coupling a gap in r²SCAN+rVV10 is usually too narrow, so it needn't be nearer the real one than the gap without."], "structure": {"origin_choice": 2, "cell": {"a": 4.583, "b": 7.231, "c": 9.14}, "sites": [["Ca", "2a", 0.25, 0.25, 0.0728], ["Ca", "4e", 0.25, 0.0098, 0.6611], ["Bi", "2b", 0.25, 0.75, 0.1514], ["As", "2a", 0.25, 0.25, 0.3951]], "relaxed_in": "r²SCAN+rVV10", "starting_structure": "a calculated one from the Alexandria database"}, "values": {"highest_mode_slope_cm-1_per_GPa": 6.2, "highest_mode_gruneisen_parameter": 0.98, "least_gruneisen_parameter_of_modes_from_50_cm-1": 0.6, "modes": [{"frequency_cm-1": 29, "symmetry": "B2u", "allowed_in": "infrared", "gruneisen_parameter": null, "slope_cm-1_per_GPa": null, "kinetic_energy_and_motion": "Ca 80%, Bi 20%; stretches Ca–Bi"}, {"frequency_cm-1": 47, "symmetry": "B3g", "allowed_in": "Raman", "gruneisen_parameter": null, "slope_cm-1_per_GPa": null, "kinetic_energy_and_motion": "Bi 78%, Ca 19%; stretches Ca–Bi"}, {"frequency_cm-1": 60, "symmetry": "Ag", "allowed_in": "Raman", "gruneisen_parameter": 0.6, "slope_cm-1_per_GPa": 0.9, "kinetic_energy_and_motion": "Bi 89%"}, {"frequency_cm-1": 70, "symmetry": "B3g", "allowed_in": "Raman", "gruneisen_parameter": 1.9, "slope_cm-1_per_GPa": 3.2, "kinetic_energy_and_motion": "Ca 87%; stretches Ca–Bi"}, {"frequency_cm-1": 70, "symmetry": "B2g", "allowed_in": "Raman", "gruneisen_parameter": 1.1, "slope_cm-1_per_GPa": 1.9, "kinetic_energy_and_motion": "Bi 90%"}, {"frequency_cm-1": 83, "symmetry": "B3u", "allowed_in": "infrared", "gruneisen_parameter": 1.8, "slope_cm-1_per_GPa": 3.7, "kinetic_energy_and_motion": "As 44%, Bi 35%, Ca 21%"}, {"frequency_cm-1": 90, "symmetry": "B2u", "allowed_in": "infrared", "gruneisen_parameter": 1.0, "slope_cm-1_per_GPa": 2.1, "kinetic_energy_and_motion": "Ca 37%, As 36%, Bi 27%"}, {"frequency_cm-1": 95, "symmetry": "B1u", "allowed_in": "infrared", "gruneisen_parameter": 1.2, "slope_cm-1_per_GPa": 2.9, "kinetic_energy_and_motion": "Bi 45%, Ca 36%, As 19%"}, {"frequency_cm-1": 103, "symmetry": "B2g", "allowed_in": "Raman", "gruneisen_parameter": 0.6, "slope_cm-1_per_GPa": 1.5, "kinetic_energy_and_motion": "As 72%, Ca 27%"}, {"frequency_cm-1": 117, "symmetry": "B3g", "allowed_in": "Raman", "gruneisen_parameter": 1.4, "slope_cm-1_per_GPa": 4.0, "kinetic_energy_and_motion": "Ca 63%, As 28%"}, {"frequency_cm-1": 121, "symmetry": "B2u", "allowed_in": "infrared", "gruneisen_parameter": 1.6, "slope_cm-1_per_GPa": 4.8, "kinetic_energy_and_motion": "Ca 97%; stretches Ca–Bi"}, {"frequency_cm-1": 133, "symmetry": "Au", "allowed_in": "neither Raman nor infrared", "gruneisen_parameter": 2.1, "slope_cm-1_per_GPa": 6.8, "kinetic_energy_and_motion": "Ca 100%; stretches Ca–Bi and Ca–As"}, {"frequency_cm-1": 135, "symmetry": "Ag", "allowed_in": "Raman", "gruneisen_parameter": 0.8, "slope_cm-1_per_GPa": 2.7, "kinetic_energy_and_motion": "As 80%"}, {"frequency_cm-1": 156, "symmetry": "B3g", "allowed_in": "Raman", "gruneisen_parameter": 0.9, "slope_cm-1_per_GPa": 3.5, "kinetic_energy_and_motion": "Ca 56%, As 44%; stretches Ca–As"}, {"frequency_cm-1": 156, "symmetry": "B1g", "allowed_in": "Raman", "gruneisen_parameter": 1.6, "slope_cm-1_per_GPa": 6.0, "kinetic_energy_and_motion": "Ca 100%; stretches Ca–Bi and Ca–As"}, {"frequency_cm-1": 174, "symmetry": "B2g", "allowed_in": "Raman", "gruneisen_parameter": 1.65, "slope_cm-1_per_GPa": 7.1, "kinetic_energy_and_motion": "Ca 75%, As 24%; stretches Ca–As"}, {"frequency_cm-1": 178, "symmetry": "B3u", "allowed_in": "infrared", "gruneisen_parameter": 1.73, "slope_cm-1_per_GPa": 7.5, "kinetic_energy_and_motion": "Ca 61%, As 37%; stretches Ca–As"}, {"frequency_cm-1": 178, "symmetry": "B3g", "allowed_in": "Raman", "gruneisen_parameter": 1.44, "slope_cm-1_per_GPa": 6.3, "kinetic_energy_and_motion": "Ca 76%, As 24%; stretches Ca–As"}, {"frequency_cm-1": 179, "symmetry": "B1u", "allowed_in": "infrared", "gruneisen_parameter": 1.36, "slope_cm-1_per_GPa": 6.0, "kinetic_energy_and_motion": "As 55%, Ca 44%; stretches Ca–As"}, {"frequency_cm-1": 181, "symmetry": "B2u", "allowed_in": "infrared", "gruneisen_parameter": 1.51, "slope_cm-1_per_GPa": 6.7, "kinetic_energy_and_motion": "Ca 56%, As 44%; stretches Ca–As"}, {"frequency_cm-1": 192, "symmetry": "Ag", "allowed_in": "Raman", "gruneisen_parameter": 1.24, "slope_cm-1_per_GPa": 5.8, "kinetic_energy_and_motion": "Ca 99%; stretches Ca–As"}, {"frequency_cm-1": 192, "symmetry": "B3u", "allowed_in": "infrared", "gruneisen_parameter": 1.36, "slope_cm-1_per_GPa": 6.4, "kinetic_energy_and_motion": "Ca 88%; stretches Ca–Bi"}, {"frequency_cm-1": 197, "symmetry": "Ag", "allowed_in": "Raman", "gruneisen_parameter": 1.47, "slope_cm-1_per_GPa": 7.1, "kinetic_energy_and_motion": "Ca 91%; stretches Ca–Bi and Ca–As"}, {"frequency_cm-1": 197, "symmetry": "B2g", "allowed_in": "Raman", "gruneisen_parameter": 1.57, "slope_cm-1_per_GPa": 7.6, "kinetic_energy_and_motion": "Ca 89%; stretches Ca–Bi"}, {"frequency_cm-1": 215, "symmetry": "B1u", "allowed_in": "infrared", "gruneisen_parameter": 1.62, "slope_cm-1_per_GPa": 8.6, "kinetic_energy_and_motion": "Ca 91%; stretches Ca–As and Ca–Bi"}, {"frequency_cm-1": 240, "symmetry": "Ag", "allowed_in": "Raman", "gruneisen_parameter": 1.43, "slope_cm-1_per_GPa": 8.4, "kinetic_energy_and_motion": "Ca 90%; stretches Ca–As and Ca–Bi"}, {"frequency_cm-1": 256, "symmetry": "B1u", "allowed_in": "infrared", "gruneisen_parameter": 0.98, "slope_cm-1_per_GPa": 6.2, "kinetic_energy_and_motion": "Ca 99%; stretches Ca–As"}], "bulk_modulus_GPa": 41, "percent_change_of_axes_for_1_percent_of_volume": {"a": 0.22, "b": 0.41, "c": 0.38}}, "ground_state": {"method": "r²SCAN+rVV10", "program": "dft", "energy_above_hull_meV_per_atom": 0, "magnetic_order": "none"}, "notes_on_the_results": {"notes": ["A separate calculation of its harmonic spectrum, by frozen waves, found no imaginary mode at its own wavevectors."]}, "run_times": {"this_property": ["r²SCAN+rVV10 relaxation in a fixed cell, 6 runs (10 atoms, 120 k-points): from 14 s (3 steps) to 30 s (4 steps) on 16 vCPUs (AMD EPYC), summing to 1.9 min.", "r²SCAN+rVV10 finite-difference Γ-point phonons with their ground state, 4 runs (10 atoms): from 31 s (90 k-points) to 4.1 min (280 k-points) on 16 vCPUs, summing to 11 min.", "Together these used 3.3 vCPU-hours."]}}